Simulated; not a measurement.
{"material": "amorphous Si₄O₅N₂", "defect": "Te in place of Si", "method": "These results are calculated by density functional theory, in the hybrid HSE06 unless a key names another functional. The film is modelled by 6 periodic cells, with no surface, which were chosen from 32 for a low energy, a wide gap and few dangling bonds. First learned NEP potentials quenched them from the melt at about 4 K/ps and a chosen density, with springs against gas molecules, and the learned PET-MAD-S 1.6 annealed those. r²SCAN then aged each by keeping whichever of over 100 local disturbances lowered it, and r²SCAN+rVV10 relaxed it to zero stress. Plain r²SCAN then relaxed its atoms once more. Each site is a random Si atom of a cell. The film only relaxes about the defect, and isn't melted or annealed with it, so an impurity that was there during growth may be bonded otherwise. Our plane-wave PAW DFT code relaxed each charge at fixed volume and spin, first in r²SCAN (500 eV) from distorted starts and from the neighbouring charges' structures, and then in HSE06 (450 eV) from the best of those, at the k-point (¼, ¼, ¼), with Γ too for the band edges. Spin–orbit coupling and zero-point motion are left out. Charged cells have Kumagai and Oba's correction, and vertical levels that of Gake et al., both in our own code, with the film's dielectric constants from perturbation theory in r²SCAN, at Γ in one to three of its cells.", "known_error": "In our tests, mostly on vacancies, H and main-group guests in oxides and nitrides, a site's thermodynamic level in HSE06 moved by 0.05 eV in VASP at the same structures (root mean square), by 0.2 in a cell four times as large, and by 0.2 with 60% more starts, which moved a mean of six sites by 0.1. Most hardly moved, and a few by 1 eV or more. Those starts moved HSE06's vertical levels by 0.4 eV, and formation energies in both HSE06 and r²SCAN by 0.2, apart from two sites in Si₃N₄. Where we compared them, HSE06's gaps of such cells lay from about 1.5 eV under measured ones (SiO₂ and AlN) to about 1 over (Nb₂O₅), so whether a level near an edge is in a real film's gap isn't settled.", "check_against_measurements": "We found no measured level of an identified defect in an amorphous nitride. In HSE06, eleven vertical levels in amorphous oxides were 0.9 eV from measured absorption, photoemission and detrapping energies (root mean square), which misses our bar of 0.6, though an absorption also has the attraction that these leave out. The error in a change was 1.2 eV, against 2.1 for predicting none. HSE06's thermodynamic levels in two silicate glasses failed against redox potentials in melts: under 80% of pairs were in order, and changes were worse than predicting none. A melt compensates each charge and these cells don't, and the errors follow the defect's charge, by about 1 eV for each unit.", "warnings": ["Some of these results are doubtful; see the notes after them."], "definitions": "A level is the Fermi level at which two relaxed charges are equal in energy, whatever barrier lies between them. A vertical level keeps the atoms of its first charge, and has no attraction between electron and hole. Each method's edges are its own highest filled and lowest empty levels of the same cell with nothing added. They can be tail states, and they and the film's own traps can lie on the miscoordinated atoms that a fast quench leaves. U is the level at which a charge gains an electron less that at which it loses one. It is given only at sites where every carrier is on or beside the defect, and the spin on the Te changes in both steps with no bond between anions made or broken, so its mean needn't be the difference of the mean levels. A carrier counts as spread if under about half of it lies in a sphere of 15 atoms' volume. So small a cell can't hold a shallow, hydrogen-like state. A state with no unpaired electron is spin-restricted. Each method has its own state of each charge, which is the lowest that it found, except that one with a spread carrier has to be 0.7 eV lower to count, and one with a carrier trapped elsewhere 0.5 eV. Charges that weren't tried can be lower, as the film itself can trap further carriers. A bond is any contact within 0.45 Å of the covalent radii's sum that no third atom bridges at over 80°. Formation energies have the Fermi level at the method's own valence edge, and exchange atoms with trigonal Te and Si. They leave out what the glass itself gained, where undoing the defect shows a gain. If the Te held all the change, its formal valence would be the charge plus 4. An atom's spin or share is that in its Voronoi cell.", "charges_tried": ["+2", "+1", "0", "−1"], "site": "4 of 6", "place_angstrom": [4.72, 7.48, 3.86], "bonds_of_the_Si_that_was_there_in_r2scan": "O at 1.60, O at 1.62, O at 1.67, O at 1.67 Å", "the_host_cells_atoms_by_number_of_bonds_in_r2scan": {"N": {"3": 20}, "O": {"2": 50}, "Si": {"4": 40}}, "structure_before_relaxing_made_from_the_r2scan_host": {"lattice_angstrom": [[11.634, 0.081, 0.13], [0.072, 10.887, 0.218], [0.131, 0.229, 11.407]], "positions_angstrom": {"N1": [5.5, 7.4, 11.11], "N2": [5.78, 10.94, 4.86], "N3": [0.69, 7.97, 0.64], "N4": [2.12, 9.98, 9.23], "N5": [9.8, 7.62, 12.07], "N6": [10.91, 5.09, 2.33], "N7": [3.94, 0.5, 9.6], "N8": [4.57, 8.75, 9.26], "N9": [9.28, 4.69, 0.34], "N10": [4.95, 4.87, 10.03], "N11": [6.13, 4.45, 7.3], "N12": [11.59, 7.49, 3.46], "N13": [0.51, 0.34, 4.69], "N14": [11.84, 6.14, 11.01], "N15": [1.89, 5.86, 1.93], "N16": [-0.2, 3.01, 0.3], "N17": [7.74, 4.02, 9.64], "N18": [2.92, 6.78, 10.64], "N19": [6.68, 0.52, 10.71], "N20": [10.61, 3.16, 5.19], "O21": [3.92, 6.02, 3.93], "O22": [7.98, 4.08, 4.97], "O23": [8.92, 4.46, 7.3], "O24": [6.73, 4.95, 0.52], "O25": [9.63, 2.28, 8.35], "O26": [8.79, 9.92, 0.2], "O27": [10.57, 6.12, 5.68], "O28": [1.85, 9.17, 4.85], "O29": [2.54, 2.8, 7.56], "O30": [9.46, 2.97, 2.76], "O31": [3.2, 11.35, 3.69], "O32": [6.92, 0.56, 2.13], "O33": [2.06, 4.56, 9.42], "O34": [8.93, 7.74, 4.4], "O35": [6.54, 7.03, 8.44], "O36": [5.43, 2.13, 3.46], "O37": [8.08, 1.61, 4.38], "O38": [3.67, 5.8, 7.96], "O39": [4.35, 5.2, 1.32], "O40": [0.36, 2.37, 2.86], "O41": [11.3, 8.68, 9.73], "O42": [5.16, 6.63, 6.15], "O43": [5.59, 2.44, 9.02], "O44": [0.9, 9.08, 7.18], "O45": [1.57, 0.88, 11.17], "O46": [10.46, 4.46, 9.43], "O47": [3.73, 4.32, 5.83], "O48": [0.88, 5.04, 4.41], "O49": [5.04, 1.81, 0.3], "O50": [1.63, 2.74, 5.1], "O51": [3.3, 9.46, 11.58], "O52": [7.85, 8.63, 2.26], "O53": [4.09, 7.69, 2.33], "O54": [0.49, 4.34, 7.08], "O55": [3.92, 1.74, 5.64], "O56": [10.64, 1.11, 10.55], "O57": [4.25, 10.2, 7.05], "O58": [8.82, 10.91, 9.17], "O59": [4.41, 8.71, 4.84], "O60": [7.68, 6.39, 6.2], "O61": [1.29, 9.88, 2.48], "O62": [11.31, 11.01, 8.44], "O63": [7.36, 8.97, 9.81], "O64": [6.49, 8.84, 6.5], "O65": [10.79, 8.93, 5.56], "O66": [0.68, 2.49, 9.22], "O67": [7.64, 2.49, 0.63], "O68": [10.43, 9.51, 2.14], "O69": [8.31, 6.04, 2.57], "O70": [6.32, 7.25, 3.83], "Si71": [7.95, 4.17, 11.35], "Si72": [6.58, 1.28, 0.72], "Si73": [6.5, 7.27, 6.83], "Si74": [11.42, 4.7, 5.72], "Si75": [5.26, 1.36, 10.18], "Si76": [3.51, 6.12, 2.35], "Si77": [9.15, 8.89, 1.35], "Si78": [1.83, 10.48, 3.87], "Si79": [2.94, 2.93, 6.01], "Si80": [4.4, 1.12, 4.25], "Si81": [6.09, 8.05, 9.62], "Si82": [3.78, 10.1, 8.61], "Si83": [0.57, 9.61, 8.66], "Si84": [5.26, 9.67, 5.84], "Si85": [7.92, 10.36, 10.37], "Si86": [3.96, 8.17, 10.79], "Si87": [9.54, 5.86, 1.53], "Si88": [7.63, 4.78, 6.4], "Si89": [11.87, 8.76, 2.27], "Si90": [5.44, 5.73, 11.47], "Si91": [0.53, 9.64, 5.71], "Si92": [7.81, 7.39, 3.3], "Si93": [6.11, 3.98, 9.0], "Si94": [10.92, 4.71, 10.96], "Si95": [0.54, 5.82, 3.02], "Si96": [-0.7, 3.27, 1.98], "Si97": [10.08, 0.9, 9.03], "Si98": [10.47, 7.53, 4.8], "Si99": [3.39, 5.48, 9.53], "Si100": [2.67, 10.72, 10.69], "Si101": [0.36, 1.9, 10.71], "Si102": [11.21, 7.77, 11.09], "Si103": [0.3, 2.05, 4.48], "Si104": [6.72, 1.08, 3.67], "Si105": [1.36, 3.61, 8.29], "Si106": [9.04, 2.97, 4.35], "Si107": [9.17, 3.78, 8.72], "Si108": [1.47, 6.44, 0.34], "Si109": [4.63, 5.24, 6.79], "Te110": [4.72, 7.48, 3.86]}}, "gap_in_hse06_ev": 5.61, "gap_in_r2scan_ev": 4.63, "levels": [{"charges": "+2/+1", "above_valence_edge_in_hse06_ev": 0.15, "below_conduction_edge_in_hse06_ev": 5.46, "above_valence_edge_in_r2scan_ev": -0.76, "notes_on_hse06": ["Here a carrier lies mainly on the film's atoms beyond the defect's first neighbours at charge +2 and +1, in a trap that the film has anyway or that the defect made."]}, {"charges": "+1/0", "above_valence_edge_in_hse06_ev": 0.48, "below_conduction_edge_in_hse06_ev": 5.13, "above_valence_edge_in_r2scan_ev": 0.01, "notes_on_hse06": ["Here a carrier lies mainly on the film's atoms beyond the defect's first neighbours at charge +1, in a trap that the film has anyway or that the defect made."]}, {"charges": "0/−1", "above_valence_edge_in_hse06_ev": 3.68, "below_conduction_edge_in_hse06_ev": 1.92, "above_valence_edge_in_r2scan_ev": 2.95}], "vertical_levels": [{"from_charge": "0", "to_charge": "−1", "above_valence_edge_in_hse06_ev": 5.14, "below_conduction_edge_in_hse06_ev": 0.47}, {"from_charge": "−1", "to_charge": "0", "above_valence_edge_in_hse06_ev": 2.26, "below_conduction_edge_in_hse06_ev": 3.35}], "states_in_hse06": [{"charge": "+2", "unpaired_electrons": 0, "carriers": "some trapped elsewhere in the film", "lowest_of_the_charges_tried_at_fermi_levels": "below 0.15 eV", "formation_energy_in_r2scan_ev": 6.52, "correction_included_in_hse06_ev": 1.78, "bonds_of_the_added_Te": "O at 1.87, O at 1.89, O at 1.90 Å", "new_bonds_between_anions": ["N1–N10 at 1.58 Å"], "trapped_pairs": [{"what": "two holes, in a new bond", "mainly_on": [{"atom": "N1", "from_the_added_atom_angstrom": 5.0, "bonds": "N at 1.58, Si at 1.67, Si at 1.74 Å"}, {"atom": "N10", "from_the_added_atom_angstrom": 6.1, "bonds": "N at 1.58, Si at 1.80, Si at 1.89, Si at 1.91 Å"}]}], "other_minima": [{"uncorrected_energy_over_this_in_hse06_ev": 0.61, "unpaired_electrons": 2, "carriers": "some away from the defect"}], "unpaired_electrons_tried_in_either_method": [0, 2], "starts": {"HSE06": 2, "r²SCAN": 16}, "largest_force_ev_per_angstrom": 0.032, "relaxed_positions_of_atoms_that_moved_over_0.15_angstrom": {"N1": [5.72, 6.35, 10.65], "N7": [3.92, 0.52, 9.8], "N8": [4.6, 8.68, 9.78], "N10": [5.04, 5.05, 10.07], "O21": [3.76, 6.78, 3.6], "O24": [6.67, 4.22, 0.89], "O25": [9.41, 2.1, 8.37], "O35": [6.46, 7.16, 8.31], "O39": [4.34, 4.94, 1.6], "O43": [5.43, 2.55, 9.15], "O45": [1.44, 0.99, 11.2], "O46": [10.39, 4.32, 9.43], "O49": [5.28, 1.88, 0.37], "O51": [3.02, 9.62, 11.74], "O53": [4.09, 7.46, 1.22], "O57": [4.65, 10.22, 7.5], "O58": [8.78, 10.6, 9.19], "O59": [4.34, 8.81, 5.35], "O63": [7.28, 8.66, 10.26], "O64": [6.7, 8.86, 6.41], "O67": [8.02, 2.15, 0.44], "O70": [6.34, 7.41, 3.89], "Si71": [8.03, 3.92, 11.39], "Si72": [6.76, 1.15, 0.69], "Si76": [3.46, 6.2, 2.1], "Si81": [6.05, 7.78, 9.71], "Si82": [3.89, 10.05, 8.93], "Si84": [5.42, 9.8, 6.12], "Si85": [7.86, 10.16, 10.43], "Si86": [3.66, 8.24, 11.16], "Si90": [5.5, 5.17, 11.81], "Si97": [9.96, 0.74, 9.03], "Si100": [2.55, 10.84, 10.76], "Si108": [1.33, 6.35, 0.31], "Te110": [4.76, 8.39, 3.58]}}, {"charge": "+1", "unpaired_electrons": 1, "carriers": "some trapped elsewhere in the film", "lowest_of_the_charges_tried_at_fermi_levels": "above 0.15 eV and below 0.48 eV", "formation_energy_in_r2scan_ev": 5.76, "correction_included_in_hse06_ev": 0.56, "bonds_of_the_added_Te": "O at 1.88, O at 1.89, O at 1.91, O at 2.41 Å", "atoms_with_most_spin": [{"atom": "N1", "spin": 0.67, "from_the_added_atom_angstrom": 4.3, "bonds": "Si at 1.74, Si at 1.75, Si at 1.94 Å"}, {"atom": "N10", "spin": 0.16, "from_the_added_atom_angstrom": 6.2, "bonds": "Si at 1.72, Si at 1.77, Si at 1.81 Å"}], "other_minima": [{"uncorrected_energy_over_this_in_hse06_ev": 2.22, "unpaired_electrons": 1}], "unpaired_electrons_tried_in_either_method": [1], "starts": {"HSE06": 3, "r²SCAN": 16}, "largest_force_ev_per_angstrom": 0.03, "relaxed_positions_of_atoms_that_moved_over_0.15_angstrom": {"N1": [5.54, 7.05, 11.06], "N7": [3.92, 0.55, 9.78], "N8": [4.62, 8.77, 9.63], "N15": [1.82, 5.73, 1.88], "O21": [3.8, 6.6, 3.69], "O24": [6.66, 4.58, 0.65], "O39": [4.33, 4.97, 1.45], "O49": [5.22, 1.89, 0.35], "O51": [3.17, 9.55, 11.67], "O53": [3.89, 7.51, 1.45], "O57": [4.54, 10.32, 7.4], "O59": [4.34, 8.77, 5.36], "O63": [7.4, 8.8, 10.08], "O64": [6.64, 8.86, 6.56], "O67": [7.89, 2.31, 0.52], "O70": [6.35, 7.41, 3.89], "Si76": [3.44, 6.1, 2.16], "Si82": [3.85, 10.12, 8.86], "Si84": [5.39, 9.78, 6.12], "Si86": [3.92, 8.12, 11.17], "Si90": [5.41, 5.38, 11.55], "Te110": [4.7, 8.28, 3.59]}}, {"charge": "0", "unpaired_electrons": 0, "carriers": "on or beside the defect", "lowest_of_the_charges_tried_at_fermi_levels": "above 0.48 eV and below 3.68 eV", "formation_energy_in_r2scan_ev": 5.77, "bonds_of_the_added_Te": "O at 1.88, O at 1.89, O at 1.91, O at 2.37 Å", "unpaired_electrons_tried_in_either_method": [0, 2], "starts": {"HSE06": 1, "r²SCAN": 19}, "largest_force_ev_per_angstrom": 0.021, "relaxed_positions_of_atoms_that_moved_over_0.15_angstrom": {"N1": [5.59, 7.25, 11.19], "N8": [4.57, 8.76, 9.55], "N15": [1.81, 5.68, 1.88], "O21": [3.83, 6.55, 3.68], "O24": [6.67, 4.69, 0.59], "O39": [4.36, 5.03, 1.39], "O51": [3.25, 9.6, 11.65], "O53": [3.7, 7.53, 1.49], "O57": [4.47, 10.32, 7.33], "O59": [4.34, 8.76, 5.27], "O67": [7.83, 2.35, 0.54], "Si76": [3.42, 6.07, 2.14], "Si82": [3.85, 10.1, 8.83], "Si84": [5.35, 9.76, 6.09], "Si86": [3.98, 8.13, 11.16], "Te110": [4.72, 8.23, 3.51]}}, {"charge": "−1", "unpaired_electrons": 1, "carriers": "on or beside the defect", "lowest_of_the_charges_tried_at_fermi_levels": "above 3.68 eV", "formation_energy_in_r2scan_ev": 8.72, "correction_included_in_hse06_ev": 0.1, "bonds_of_the_added_Te": "O at 1.94, O at 1.99, O at 2.13, O at 2.36 Å", "atoms_with_most_spin": [{"atom": "Te110", "spin": 0.59}, {"atom": "O70", "spin": 0.13, "from_the_added_atom_angstrom": 2.1, "bonds": "Si at 1.57, Te at 2.13 Å"}], "unpaired_electrons_tried_in_either_method": [1], "starts": {"HSE06": 1, "r²SCAN": 17}, "largest_force_ev_per_angstrom": 0.028, "relaxed_positions_of_atoms_that_moved_over_0.15_angstrom": {"N1": [5.58, 7.22, 11.15], "N8": [4.58, 8.76, 9.54], "N15": [1.81, 5.63, 1.85], "O21": [3.91, 6.46, 3.61], "O24": [6.65, 4.66, 0.57], "O39": [4.32, 4.96, 1.3], "O49": [5.2, 1.87, 0.32], "O53": [3.65, 7.46, 1.4], "O57": [4.54, 10.36, 7.35], "O59": [4.37, 8.82, 5.29], "O64": [6.65, 8.87, 6.6], "O67": [7.86, 2.35, 0.5], "O70": [6.34, 7.38, 3.96], "Si76": [3.45, 6.02, 2.12], "Si82": [3.88, 10.11, 8.81], "Si84": [5.4, 9.77, 6.08], "Si86": [3.98, 8.1, 11.14], "Si90": [5.43, 5.55, 11.46], "Te110": [4.51, 8.34, 3.42]}}], "notes_on_the_results": {"warnings": ["HSE06 often shares a hole between two O in silica, as at five of our six sites of Al there, where spin resonance finds it on one."]}}